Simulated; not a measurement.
{"formula": "CuInHfS4", "space_group": "Imma", "property": "band gap", "method": {"name": "HSE06, without phonons or spin–orbit coupling, but for the values that name the coupling", "program": "dft", "known_error": "In our tests on nine compounds of Cu with an early transition metal, HSE06 was usually too wide, by 0.3 eV on average, and in two such oxides of Ag it was within 0.25."}, "notes": ["The change that spin–orbit coupling makes to the gap is from HSE06 made self-consistent with it."], "structure": {"cell": {"a": 7.321, "b": 7.398, "c": 10.643}, "sites": [["Cu", "4e", 0, 0.25, 0.6203], ["In", "4a", 0, 0, 0], ["Hf", "4c", 0.25, 0.25, 0.25], ["S", "8h", 0, 0.0093, 0.2546], ["S", "8i", 0.2469, 0.25, 0.0085]], "relaxed_in": "r²SCAN", "starting_structure": "a calculated one from the Alexandria database"}, "values": {"band_gap_eV": 1.3, "gap_type": "direct", "valence_top_at": "Γ", "conduction_bottom_at": "Γ", "least_direct_gap_eV": 1.3, "band_gap_with_spin_orbit_eV": 1.29, "least_direct_gap_with_spin_orbit_eV": 1.29}, "ground_state": {"method": "r²SCAN", "program": "dft", "energy_above_hull_meV_per_atom": 26, "band_gap_eV": 0.54, "band_gap_with_spin_orbit_eV": 0.54, "magnetic_order": "none"}, "run_times": {"this_property": ["HSE06 single point, 2 runs (14 atoms): 12 s (16 k-points) and 47 s (4×4×4 k-mesh) on 16 vCPUs (AMD EPYC).", "HSE06+SOC single point (14 atoms, 16 k-points): 80 s on 16 vCPUs (AMD EPYC).", "Together these used 37 vCPU-minutes."]}}